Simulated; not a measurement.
{"formula": "Y2Ni5B4", "space_group": "C2/m", "property": "electric field gradients and quadrupole couplings", "method": {"name": "r²SCAN", "program": "our DFT code", "known_error": "In our tests on 74 crystals, 83 quadrupole couplings of various elements lay typically 10% from the measured ones, and within 25% four times in five, though small ones can be far off."}, "notes": ["The gradients are for atoms at rest. Vzz is the tensor's principal value of largest size. A coupling is the size of eQVzz/h, for the isotope's tabulated quadrupole moment Q (Stone, IAEA, INDC(NDS)-0833, 2021). A site's number counts its element's sites in the structure's order."], "caution": "Some of these results are doubtful; see the notes after them.", "values": {"sites": {"Y": {"Vzz_1e21_V_per_m2": -2.9, "asymmetry": 0.67}, "Ni1": {"Vzz_1e21_V_per_m2": -4.54, "asymmetry": 0.44, "isotope": "61Ni", "quadrupole_coupling_size_MHz": 17.8, "highest_NQR_line_MHz": 9.17}, "Ni2": {"Vzz_1e21_V_per_m2": -1.95, "asymmetry": 0.28, "isotope": "61Ni", "quadrupole_coupling_size_MHz": 7.65, "highest_NQR_line_MHz": 3.87}, "B1": {"Vzz_1e21_V_per_m2": -0.97, "asymmetry": 0.31, "Vzz_axis": "towards a neighbouring B", "isotope": "11B", "quadrupole_coupling_size_MHz": 0.952, "highest_NQR_line_MHz": 0.483}, "B2": {"Vzz_1e21_V_per_m2": -0.84, "asymmetry": 0.31, "Vzz_axis": "towards a neighbouring B", "isotope": "11B", "quadrupole_coupling_size_MHz": 0.827, "highest_NQR_line_MHz": 0.42}}}, "structure": {"cell": {"a": 9.732, "b": 4.973, "c": 6.686, "beta": 126.79}, "sites": [["Y", "4i", 0.2758, 0, 0.848], ["Ni", "2a", 0, 0, 0], ["Ni", "8j", 0.0723, 0.2524, 0.3692], ["B", "4i", 0.222, 0, 0.3432], ["B", "4i", 0.3975, 0, 0.3508]], "relaxed_in": "r²SCAN", "starting_structure": "a calculated one, made by putting other elements into a structure from the Materials Project or the Crystallography Open Database and relaxing it with the learned potential PET-OMat"}, "ground_state": {"method": "r²SCAN", "program": "our DFT code", "energy_above_hull_meV_per_atom": 28, "magnetic_order": "none"}, "notes_on_the_results": {"notes": ["By Löwdin's projections, B1's p orbital along the axis of Vzz holds 1.02 electrons, and the two across it 0.93 each on average; B2's p orbital along the axis of Vzz holds 0.96 electrons, and the two across it 0.94 each on average. These counts move charge from anions to cations, so they compare only between sites with like neighbours, and to about 0.03 electron. In our tests an imbalance of under 0.2 electron followed the gradient poorly.", "The gradient at Ni1 and Ni2 is less sure than the known error says. In our repeats of gradients over 0.3 × 10²¹ V/m² that passed our other checks, our DFT code's and VASP's sizes differed by over a quarter at 17 of 48 sites of Ni and 12 of 44 of Ir, against 4% of all others.", "At Y, Ni1 and Ni2, a coarser mesh of k-points may change the gradient by up to a quarter, or by 0.04 × 10²¹ V/m² where it is small."]}, "run_times": {"this_property": ["Our DFT code, r²SCAN single point with electric field gradients, 2 runs (11 atoms): 17 s (700 k-points) and 23 s (1,512 k-points) on 16 vCPUs (AMD EPYC).", "Our DFT code, r²SCAN single point (11 atoms, 700 k-points): 18 s on 16 vCPUs (AMD EPYC).", "Together these used 15 vCPU-minutes."]}}